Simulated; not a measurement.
{"formula": "CaRuSn4", "space_group": "I4/mcm", "property": "Mössbauer parameters", "of": {"nucleus": "119Sn"}, "method": {"name": "r²SCAN", "program": "dft", "known_error": "In our tests its isomer shifts missed 27 measured ones by 0.12 mm/s on average, and its splittings were typically a quarter off, and too large for tin(II)."}, "notes": ["The parameters are for atoms at rest. Velocities are for the γ ray of 23.87 keV. The splitting has the sign of eQVzz, for the excited level's tabulated quadrupole moment Q of −132 mb (Stone, IAEA, INDC(NDS)-0833, 2021).", "The isomer shift is against CaSnO₃ or SnO₂, from the density at the nucleus by a straight line that is fitted to the measured shifts of 27 sites. How well it ranks similar crystals hasn't been tested.", "Spin–orbit coupling is left out, which can move the gradients at and beside Sn. In our tests it moved some heavy elements' by next to nothing, and Bi's in Bi₂Se₃ by over half.", "Where the asymmetry is near 1, the signs and Vzz's axis say little."], "structure": {"cell": {"a": 6.764, "c": 12.821}, "sites": [["Ca", "4c", 0, 0, 0], ["Ru", "4a", 0, 0, 0.25], ["Sn", "16l", 0.1564, 0.6564, 0.1557]], "relaxed_in": "r²SCAN", "starting_structure": "a guess, made by putting other elements into another crystal's structure, and relaxing or resizing it with learned potentials"}, "values": {"sites": {"Sn": {"isomer_shift_mm_per_s": 2.19, "quadrupole_splitting_mm_per_s": 1.04, "Vzz_1e21_V_per_m2": -11.1, "asymmetry": 0.92, "Vzz_axis": "at right angles to c"}}}, "ground_state": {"method": "r²SCAN", "program": "dft", "energy_above_hull_meV_per_atom": 57, "magnetic_order": "none"}, "notes_on_the_results": {"notes": ["By Löwdin's projections, Sn's valence shell holds 1.48 s and 2.60 p electrons, of which the p orbital along the axis of Vzz holds 0.94 electrons, and the two across it 0.83 each on average. These counts move charge from anions to cations, so they compare only between sites with like neighbours, and to about 0.03 electron. In our tests an imbalance of under 0.2 electron followed the gradient poorly. In a few test crystals an s electron was worth about +3.6 mm/s of shift, and a p electron −0.4."]}, "run_times": {"this_property": ["r²SCAN single point with electric field gradients (12 atoms, 800 k-points): 12 s on 16 vCPUs (AMD EPYC).", "r²SCAN single point with electric field gradients (12 atoms, 288 k-points): 13 s on 4 vCPUs (AMD EPYC).", "r²SCAN single point (12 atoms, 288 k-points): 28 s on 4 vCPUs (AMD EPYC).", "Together these used 5.9 vCPU-minutes."]}}